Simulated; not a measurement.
{"formula": "CsFe2SnCl8", "space_group": "C2/m", "property": "magnetic ground state among collinear orders", "method": {"name": "r²SCAN+U+rVV10 (U = 2.5 eV on Fe)", "program": "dft", "known_error": "On oxides and halides with a U in our tests, it told rightly whether a magnet has a net moment or is an antiferromagnet in 158 of 184, missed measured ordered moments by 0.3 μB on average, and gave an order to 10 of 11 that really have none. Its competing phases and elements may have used any of our builds. Put on one zero, their energies agreed within 0.13 meV per atom in nine of ten, but about one magnetic run in fifty ended in another state."}, "notes": ["The moments are spins alone, and a site's is that within a sphere whose radius is about 0.4 of its atom's shortest bond.", "A label such as Cl1 counts that element's sites, in the structure's order.", "The values with spin–orbit coupling rest on a further run, with no atom moved and the spins started along c. All the others leave it out."], "caution": "Some of these results are doubtful; see the notes after them.", "structure": {"cell": {"a": 12.536, "b": 6.973, "c": 8.562, "beta": 111.39}, "sites": [["Cs", "2a", 0, 0, 0], ["Fe", "4i", 0.2186, 0, 0.6783], ["Sn", "2d", 0, 0.5, 0.5], ["Cl", "4i", 0.1594, 0, 0.4017], ["Cl", "4i", 0.4118, 0, 0.7757], ["Cl", "8j", 0.1456, 0.2568, 0.7673]], "relaxed_in": "r²SCAN+U+rVV10 (U = 2.5 eV on Fe)", "starting_structure": "a calculated one from the Alexandria database"}, "values": {"magnetic_order": "ferromagnetic", "kind_of_order_is_decided_in_this_method": false, "net_moment_μB_per_formula_unit": 9.0, "magnetisation_T": 0.3, "site_moments_μB": {"Fe": 3.69, "Cl1": 0.11, "Cl2": 0.09, "Cl3": 0.08}, "spin_polarisation_at_fermi_level_percent": -100, "whole_band_gap_of_the_insulating_spin_eV": 3.82, "with_spin_orbit": {"sizes_of_spin_moments_μB": {"Fe": 3.69}, "net_spin_moment_μB_per_formula_unit": 9.0}, "without_it_on_the_same_k_points": {"sizes_of_spin_moments_μB": {"Fe": 3.69}, "net_spin_moment_μB_per_formula_unit": 9.0}, "list_of_orders": [{"order": "parallel spins", "energy_meV_per_magnetic_atom": 0}, {"order": "spins opposed in none of the Fe–Fe pairs at 4.88 Å, none at 5.21 Å, all at 6.32 Å and all at 7.20 Å", "energy_meV_per_magnetic_atom": 0.1}, {"order": "spins opposed in half of the Fe–Fe pairs at 4.88 Å, all at 5.21 Å, half at 6.32 Å and none at 7.20 Å", "energy_meV_per_magnetic_atom": 0.4}, {"order": "spins opposed in half of the Fe–Fe pairs at 4.88 Å, all at 5.21 Å, half at 6.32 Å and all at 7.20 Å", "energy_meV_per_magnetic_atom": 0.5}, {"order": "spins opposed in all of the Fe–Fe pairs at 4.88 Å, none at 5.21 Å, none at 6.32 Å and all at 7.20 Å", "energy_meV_per_magnetic_atom": 6.5}]}, "ground_state": {"method": "r²SCAN+U+rVV10", "program": "dft", "energy_above_hull_meV_per_atom": 163}, "notes_on_the_results": {"notes": ["By their coarse meshes of k-points, the list's energies can be several meV off.", "The polarisation is averaged over about 0.1 eV, and is negative since it favours the minority spin.", "The magnetic order is undecided, since the lowest states are too close to rank with confidence. One of them has opposed spins and no net moment, and the values are for another.", "This is the lowest state found from 13 collinear starts. The list's distances and energies, per Fe, are from rougher runs with fewer k-points, on the structure relaxed from parallel spins. With the full k-points, and relaxed only where that promised a gain, the best other state lies within 0.1 meV per Fe of it. The list leaves out further states, from +3.7 up.", "The electrons with a U may settle in several states, and this is the lowest that a search found in this cell. A run that starts from free atoms' orbitals, with high parallel spins, ends instead in another metallic state. That lies 2 meV per atom above the lowest state that a search of the orbitals finds, with both on a starting guess that a learned potential had relaxed and DFT hadn't.", "The ground state's Fermi level lies about 0.2 eV above a gap of about 1.0 eV, with 1 electron between them for every 12 atoms, and about 0.1 eV below a gap of about 1.4 eV, with 1 hole between them for every 12 atoms. It is a half-metal, with its gap in the majority spin.", "The crystal comes out as a metal with its U, which suits insulators: a U favours moments, and an order of charges or orbitals that would open a gap can be missed."]}}